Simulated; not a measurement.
{"formula": "BaEr2CoO5", "space_group": "Immm", "property": "orbital make-up of the electronic states", "method": {"name": "r²SCAN+U (U = 2.3 eV on Co), with Löwdin's projections of the states", "program": "our DFT code", "known_error": "In our tests on eleven compounds of Cr to Ni, VASP's U, which acts on other orbitals than our DFT code's, gave the d states 1 to 9 points more of the valence edge, in one made the lowest empty state another band's, and moved the d states' centre up by up to 0.4 eV and the anion's p down by up to 0.6 in the five where those were compared, while another choice of orbitals often changes a share by 10 to 60% of itself."}, "notes": ["Our DFT code projects the states on free atoms' orbitals, made orthogonal by Löwdin's method, and our own script averages over energy, so counts and shares are approximate.", "A shell's centre is the mean energy of the middle 80% of its filled states, over all its element's atoms, and its marks are the means around their 10% and 90% points. Its count includes its share of the bonds, so a formally empty shell has one too.", "What a shell has below the lowest energy that is counted, as in the 2s bands of N, O and F, is left out, so its count can be short.", "Energies are from the valence-band top, and states are counted down to −12 eV, or −17 for Ba 5p. A shell may have gaps between its marks, so its centre is a mean and needn't be a level. Weight in a distant band can pull a mark far out, and the centre too.", "The U lowers the filled states of the shell that it acts on and raises the empty ones, so these figures depend on its size.", "The shares of the highest filled and the lowest empty state are means over any states that are degenerate with them. Those within 0.3 eV can differ, since a flatter band nearby can outweigh that state.", "The rest of the states lies in shells that aren't named, such as most elements' outer s, or in no orbital, as between the atoms. Most metals' empty p shells aren't projected on, so their neighbours' counts and shares take in part of that weight.", "The empty d shell of Ba is projected on for the shares, and not for the counts.", "The d shells of Ba and Er are wide enough to take in part of the neighbours' states, so their weight in the filled states can be too high.", "These states are calculated without spin–orbit coupling, which would split Ba 5p.", "The remaining notes are on the crystal's structure and ground state.", "A real form can lie above another if it is made at high pressure or temperature. DFT can also misrank two forms, as r²SCAN puts rutile above anatase, and hcp Co above bcc.", "Er is calculated as trivalent, with its 4f electrons held in the core, so their moment and levels are left out. Its PAW file is pslibrary's, regenerated with an added f projector that was set by agreement with VASP.", "In our tests on oxides, the gap in r²SCAN with a U missed measured ones by 0.5 eV on average, and was about as often too wide as too narrow.", "r²SCAN+U can choose the wrong magnetic order, or give one to a crystal that really has none."], "caution": "The crystal's structure or ground state is in some doubt; see the notes after the results.", "values": {"filled_shells": {"Ba 5p": {"electrons_per_atom": 5.9, "centre_eV": -12.27, "lower_mark_eV": -12.5, "upper_mark_eV": -11.4}, "Er 5d": {"electrons_per_atom": 1.3, "centre_eV": -3.45, "lower_mark_eV": -4.9, "upper_mark_eV": -1.9}, "Co 3d": {"electrons_per_atom": 7.2, "centre_eV": -2.88, "lower_mark_eV": -5.5, "upper_mark_eV": -0.3}, "O 2p": {"electrons_per_atom": 5.1, "centre_eV": -2.89, "lower_mark_eV": -4.9, "upper_mark_eV": -1.4}}, "shares_within_0.3_eV_of_the_valence_band_top_percent": {"Co 3d": 58, "O 2p": 37, "Er 5d": 2, "Ba 5d": 1, "the rest": 3}, "shares_within_0.3_eV_of_the_conduction_band_bottom_percent": {"Ba 5d": 63, "Er 5d": 26, "O 2p": 6, "Co 3d": 1, "the rest": 4}, "shares_of_the_highest_filled_state_percent": {"Co 3d": 67, "O 2p": 30, "Er 5d": 1, "the rest": 2}, "shares_of_the_lowest_empty_state_percent": {"Ba 5d": 66, "Er 5d": 25, "O 2p": 4, "Co 3d": 1, "the rest": 4}}, "structure": {"cell": {"a": 3.73, "b": 5.725, "c": 11.378}, "sites": [["Ba", "2a", 0, 0, 0], ["Er", "4j", 0.5, 0, 0.2963], ["Co", "2c", 0.5, 0.5, 0], ["O", "2d", 0.5, 0, 0.5], ["O", "8l", 0, 0.2405, 0.3478]], "relaxed_in": "r²SCAN+U (U = 2.3 eV on Co)", "starting_structure": "a measured one from the Crystallography Open Database"}, "ground_state": {"method": "r²SCAN+U", "program": "our DFT code", "energy_above_hull_meV_per_atom": 17, "magnetic_order_without_4f_moments": "antiferromagnetic"}, "notes_on_the_results": {"notes": ["The highest energy at which Ba 5p holds most of the states is −11.81 eV, and the next band begins 4.85 eV above that.", "The remaining notes are on the crystal's structure and ground state.", "The crystal lies 17 meV per atom above another structure of this formula, a measured one (COD 2002618) in space group Pnma.", "The electrons with a U may settle in several states, and this is the lowest that a search found in this cell."]}, "run_times": {"this_property": ["Our DFT code, r²SCAN+U single point with density of states, 2 runs (18 atoms, 100 k-points, 968-point k-mesh for the density of states, spin-polarised): 60 to 67 s each on 16 vCPUs (AMD EPYC).", "Of these, the runs added for the analysis of the shells (methods run: r²SCAN+U) used 16 vCPU-minutes.", "Of these, the runs added for the analysis of the band edges (methods run: r²SCAN+U) used 18 vCPU-minutes.", "A calculation may also rest on runs that weren't added for it."]}}